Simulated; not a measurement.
{"fragment": "CH2NCH", "formula": "C2H3N", "face": "Cu(111)", "about": "Part of a network of reactions for the thermal atomic layer deposition of Cu on itself. The slab was cut from the crystal at rev-vdW-DF2's lattice (a = 3.608 Å), and is 6.2 Å thick, with its lowest 50% of atoms held. In rev-vdW-DF2's tests of this slab with Cl, CO and an adatom, a finer k-mesh than the energies' moved an energy of adsorption by up to 0.02 eV (1.4%), a wider cell (where the site was the same) by 0.03 eV (2.2%), and more held layers by 0.04 eV (3.0%), where the percentages are of those energies' mean size.", "method": "Plane-wave PAW DFT. rev-vdW-DF2 made the structures and vibrations, from starts that learned potentials proposed, and r²SCAN+rVV10, optB88-vdW and RPBE are single points on those structures. optB88-vdW is close kin to rev-vdW-DF2, so their agreement shows little, and RPBE has no dispersion, so it binds large fragments too weakly. A star marks what is adsorbed. Each fragment is alone in its cell on a clean face, where a film that grows is crowded and rough. Energies are electronic, with no zero-point energy unless they say so. The slab is Cu64, with its lowest 32 atoms held, in a cell of 0.90 nm² by 22.5 Å, with a dipole correction. Its k-mesh is 2×2 shifted for structures and 4×4 shifted for energies, which are extrapolated from a Gaussian smearing of 0.2 eV. Each energy had a search for lower electronic states. rev-vdW-DF2's also tested for a magnet, and the other methods have spin only where it found one. Free molecules and solids were relaxed in rev-vdW-DF2 too, in cells and meshes of their own, and each method has one cutoff for them and the slab. Atoms count as bonded within 1.22 times the sum of their covalent radii plus 0.1 Å, and hollows of different stacking aren't told apart. Wavenumbers are with the slab held still, so by the reduced mass the stretch of a bond to one of its atoms is too low, by up to about half where that atom is much the lighter.", "search": "The learned potential PET-MAD relaxed 112 starts, which were made by docking it at random sites. It then tried 64 changes to the lowest. Another learned potential relaxed 144 more starts. DFT relaxed 5 of the proposed structures.", "known_errors": ["Against 9 binding energies of H, O and small molecules on Ru, Rh and Ir, derived from measurements, the mean absolute error was 0.33 eV (29% of the mean size) in rev-vdW-DF2, 0.49 (43%) in r²SCAN+rVV10, 0.33 (29%) in optB88-vdW and 0.29 (25%) in RPBE. In rev-vdW-DF2, all of them were too strong. RPBE's error is mostly that of NH₃ and two alkanes, which it binds too weakly or not at all. In rev-vdW-DF2, 7 differences between them of over 0.2 eV (0.61 on average) were 25% off, and 100% had the right sign. So rev-vdW-DF2 missed our pass mark (0.2 eV and 25%, with differences under 50% off and 85% right in sign). Trends between faces are barely tested. No measured case had a halogen, a precursor or a large ligand, or was on Mo or a compound.", "A random 75 early fragments were searched again, about three times as hard and from another seed. In rev-vdW-DF2 that found a state over 0.1 eV lower (3% of a mean formation energy) in 6 of them, by at most 0.8 eV. The larger ones among them had had about 50 to 65 starts on PET-MAD, where later ones have 112."], "first_starts_that_became_something_else_on_PET-MAD": {"cyclo[CH2CHN]*": 1}, "formation_energy_eV": {"reaction": "2 CH4(g) + NH3(g) → CH2NCH* + 4 H2(g)", "rev-vdW-DF2": 3.93, "r²SCAN+rVV10": 4.17, "optB88-vdW": 3.87, "RPBE": 4.91, "range": "1.04 eV, 25% of their mean size (0.30 eV without RPBE)", "signs": "agree"}, "in_rev-vdW-DF2": {"bonded": "C to 2 Cu; N to 1 Cu", "bonds_to_the_slab_Å": {"C1–Cu(s)": [1.99, 1.99], "N3–Cu(s)": [1.98]}, "own_bonds_Å": {"C1–H2": 1.1, "C1–N3": 1.4, "N3–C4": 1.29, "C4–H5": 1.09, "C4–H6": 1.1}, "bader_charge_e": -0.49, "bader_charges_e": {"C1": 0.02, "H2": 0.02, "N3": -1.2, "C4": 0.57, "H5": 0.05, "H6": 0.04}, "work_function_eV": {"clean": 5.02, "with_it": 4.42}, "d_band_centre_of_the_bonded_atoms_when_clean_eV": -2.44, "largest_move_of_a_slab_atom_Å": 0.17, "wavenumbers_cm-1": "82 138 212 269 324 367 573 597 681 855 982 1144 1227 1402 1523 2907 2986 3121", "poses_and_their_eV_above_it_on_the_structures_mesh": [["C to 2 Cu; N to 1 Cu", 0.0], ["C to 2 Cu; C to 1 Cu", 0.2], ["C to 2 Cu; C to 1 Cu", 0.23], ["C to 2 Cu; N to 2 Cu; C to 1 Cu", 0.27]], "structure_Å": "C1 0.00 0.00 1.56; H2 0.61 -0.35 2.42; N3 -1.17 0.68 1.92; C4 -1.56 0.91 3.14; H5 -2.49 1.45 3.31; H6 -0.95 0.56 3.99; Cu(s) -0.42 -1.25 0.07; Cu(s) 0.87 0.99 0.07; Cu(s) -1.85 1.06 0.11"}, "run_times": ["a search for a fragment's poses with the learned potential PET-MAD (70 atoms): 311 s on 16 vCPUs (AMD EPYC).", "relaxations with a learned potential, and not DFT (70 atoms): 18 s on one shared H100.", "rev-vdW-DF2 relaxation of a slab, 6 runs (64 to 70 atoms): 33 to 417 s each on 16 vCPUs (AMD EPYC, Intel Xeon).", "rev-vdW-DF2 single point on a slab, with a search for lower electronic states, 3 runs (64 to 70 atoms): 61 to 393 s each on 16 vCPUs (AMD EPYC, Intel Xeon).", "r²SCAN+rVV10 single point on a slab, with a search for lower electronic states, 2 runs (64 to 70 atoms): 156 to 198 s each on 16 vCPUs (AMD EPYC).", "optB88-vdW single point on a slab, with a search for lower electronic states, 2 runs (64 to 70 atoms): 51 to 90 s each on 16 vCPUs (AMD EPYC).", "RPBE single point on a slab, with a search for lower electronic states, 2 runs (64 to 70 atoms): 42 to 65 s each on 16 vCPUs (AMD EPYC).", "rev-vdW-DF2 force constants of an adsorbate by finite differences in the DFT code (70 atoms): 477 s on 16 vCPUs (AMD EPYC)."]}